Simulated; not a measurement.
{"formula": "Sr3MoN4", "space_group": "Pbca", "property": "band gap", "method": {"name": "HSE06, without phonons or spin–orbit coupling, but for the values that name the coupling", "program": "dft", "known_error": "In our tests on 150 semiconductors to which it gave 1 to 4 eV, HSE06 missed the measured gap by 0.3 eV on average, and was up to about 1 eV too narrow in ionic ones."}, "notes": ["Coordinates of k are in the reciprocal axes of the conventional cell."], "values": {"band_gap_eV": 3.26, "gap_type": "direct", "valence_top_at": "Γ", "conduction_bottom_at": "Γ", "least_direct_gap_eV": 3.26, "band_gap_with_spin_orbit_eV": 3.26}, "structure": {"cell": {"a": 9.725, "b": 11.564, "c": 10.504}, "sites": [["Sr", "8c", 0.0271, 0.1032, 0.1254], ["Sr", "8c", 0.1337, 0.6449, 0.027], ["Sr", "8c", 0.1936, 0.116, 0.7119], ["Mo", "8c", 0.1905, 0.1123, 0.3996], ["N", "8c", 0.0583, 0.0074, 0.3422], ["N", "8c", 0.1115, 0.2237, 0.5033], ["N", "8c", 0.1877, 0.531, 0.5042], ["N", "8c", 0.2149, 0.6783, 0.2633]], "relaxed_in": "r²SCAN", "starting_structure": "a measured one from the Crystallography Open Database"}, "ground_state": {"method": "r²SCAN", "program": "dft", "energy_above_hull_meV_per_atom": 0, "band_gap_eV": 2.6, "magnetic_order": "none"}, "notes_on_the_results": {"notes": ["The conduction bands are as low at a point near k = (0, 0.22, 0), to within 0.01 eV.", "Spin–orbit coupling doesn't change the gap in r²SCAN on this structure, and so is taken not to change HSE06's."]}, "run_times": {"this_property": ["HSE06 single point with band energies (64 atoms, 4 k-points, bands at 5 k-points): 56 s on 32 vCPUs (AMD EPYC).", "r²SCAN+SOC single point with band energies (64 atoms, 8 k-points, with a search for the band edges over many further k-points): 1.9 min on 16 vCPUs (AMD EPYC).", "Together these used 59 vCPU-minutes.", "Of these, the runs added for a study of the band edges with spin–orbit coupling (methods run: r²SCAN+SOC) used 30 vCPU-minutes.", "A calculation may also rest on runs that weren't added for it."]}}